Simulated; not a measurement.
{"property": "core-level binding energies and their shifts (XPS)", "surface": "bare Mo(110)", "species": "The face's own top atoms, with nothing added.", "structure_from": "r²SCAN+rVV10 in our DFT code relaxed it.", "series": ["Core levels of the close-packed faces of bare metals, changing the metal", "Core levels of the metals, nitrides and oxides that meet in selective deposition, changing the surface"], "slab": "The slab was cut from the bulk crystal, with 4 atomic layers. The lowest 2 are held at the bulk's places. Here its cell has 64 Mo in all, on 1.12 nm².", "definition": "A binding energy is the energy that takes one electron out of that atom's core shell, with the other electrons relaxed and the nuclei held, as in the main line of an X-ray photoelectron spectrum (XPS). It counts from the Fermi level. For a shift from a gas, the clean face's work function is added. A shift is this line less the other, so that a positive one is a higher binding energy. Its initial-state part is the change in the depth of the shell's Kohn–Sham level without a hole, and its final-state part is the rest, which is negative where the hole is better screened. Satellites, multiplets and vibrations are left out.", "method": "Plane-wave PAW DFT in VASP 6.6.1, in r²SCAN, RPBE and PBEsol, all on that one structure, with a cutoff of 450 eV, real-space projectors, Gaussian smearing of 0.15 eV, a Γ-centred 3×3 mesh, and the Coulomb kernel cut off across the vacuum. The PAW file is Mo_sv. Each energy is the difference of two self-consistent total energies, with and without the hole (ΔSCF). The hole is spherical and has no spin, and the rest of the core is frozen. The runs have no spin. The electron goes to the Fermi level. Our own classical correction, for a charge and its mirror image with the calculated dipole, takes out the repulsion of the hole's periodic images. Charges are Bader's, from critic2, and count the hole's own. They're only a rough guide to a shift, since a hole makes its atom's basin swell, and the border between two atoms of one element moves easily. A bond here is a distance within about 0.4 Å of the sum of two covalent radii.", "scale": "The calculation gives only differences, so each functional is made to match one measured line of each element, which no shift depends on: Mo 3d5/2 at 227.9 eV from the Fermi level in molybdenum (as given by the X-Ray Data Booklet).", "known_errors": "Our lab check was on faces of metals, clean and with atoms or small molecules. r²SCAN missed 19 measured shifts of the substrate's own top atoms by 0.07 eV on average, or 20% of their mean size (RPBE by 0.06 eV and PBEsol by 0.06 eV), and by 0.1 at most, and had the right sign in 15 of the 15 of 0.2 eV or more. It missed 34 binding energies by 0.20 eV on average, or 0.05% (RPBE by 0.26 eV and PBEsol by 0.27 eV), and by 0.7 at most. In a change of those from one species or surface to another it missed by 0.29 eV, or 23% of the changes' mean size. That met our own marks. On the molecules by which we chose the PAW files, r²SCAN's shifts differed on average from those of all-electron PySCF, whose whole core relaxes, by 0.17 eV for Mo (3%; 4 molecules; 0.04 eV in the final-state part alone). In tests on Al, Cu or Ru, a line moved by 0.02 eV on average and 0.07 at most with the holes twice as far apart, at the same coverage (6 holes, in PBEsol); by 0.01 eV on average and 0.02 at most with a finer k-mesh (6 holes, in PBEsol); by 0.04 eV on average and 0.14 at most with a cutoff of 600 eV and exact projectors (6 holes, in r²SCAN). At the top of a tall species the holes' distance moved one by 0.11 eV. No thicker slab of a metal was tested. A line also depends on its structure: bonds 0.02 Å shorter moved one molecule's Hf 4f by 0.22 eV.", "substrate": {"about": "Its own lines are of a hole in a supercell of 64 atoms of the bulk crystal, at the slab's calculated lattice. The scales' crystals have lattices of their own, so even a pure metal's line can differ a little from the one that sets its scale.", "binding_energy_eV": {"Mo 3d5/2": {"r²SCAN": 227.9, "RPBE": 227.9, "PBEsol": 227.9}}, "clean_face's_work_function_eV": {"r²SCAN": 4.63, "RPBE": 4.45, "PBEsol": 4.74}}, "lines": [{"line": "Mo 3d5/2", "atom": "Mo1", "which_is": "Mo bonded to 10 Mo", "atoms_like_it_with_itself": 16, "bond_lengths_ang": {"Mo": "2.65 to 3.14"}, "height_over_the_clean_face's_outermost_heavy_atom_ang": 0.0, "binding_energy_eV": {"r²SCAN": 227.71, "RPBE": 227.68, "PBEsol": 227.69}, "shifts": [{"from": "the substrate's own line", "eV": {"r²SCAN": -0.19, "RPBE": -0.21, "PBEsol": -0.21}, "initial-state_part_in_r²SCAN_eV": -0.05, "final-state_part_in_r²SCAN_eV": -0.14}], "in_r²SCAN": {"bader_charge_without_and_with_the_hole_e": [-0.06, -0.49], "correction_for_the_hole's_images_already_included_eV": 0.0}}, {"line": "Mo 3d5/2", "atom": "Mo2", "which_is": "Mo bonded to 14 Mo", "atoms_like_it_with_itself": 16, "bond_lengths_ang": {"Mo": "2.65 to 3.15"}, "height_over_the_clean_face's_outermost_heavy_atom_ang": -2.1, "binding_energy_eV": {"r²SCAN": 228.03, "RPBE": 228.02, "PBEsol": 228.01}, "shifts": [{"from": "the substrate's own line", "eV": {"r²SCAN": 0.14, "RPBE": 0.12, "PBEsol": 0.12}, "initial-state_part_in_r²SCAN_eV": 0.07, "final-state_part_in_r²SCAN_eV": 0.07}], "in_r²SCAN": {"bader_charge_without_and_with_the_hole_e": [0.07, -0.44], "correction_for_the_hole's_images_already_included_eV": 0.0}}], "agreement_of_the_functionals": {"shifts_whose_sign_they_agree_on": 2, "shifts_whose_sign_they_disagree_on": 0, "their_mean_span": "0.02 eV, or 14% of the shifts' mean size"}, "structure": {"about": "In Å, with z along the outward normal. The atoms with lines are numbered, and the slab's nearest atoms follow.", "cell_ang": [[10.891, 0.0, 0.0], [-3.63, 10.268, 0.0], [0.0, 0.0, 17.0]], "atoms": ["Mo1 0.00 0.00 0.00", "Mo2 -4.54 1.28 -2.13", "Mo 0.91 1.28 -2.13", "Mo -0.91 -1.28 -2.13", "Mo -5.45 0.00 0.00", "Mo -3.63 2.57 0.00", "Mo -7.26 1.28 -2.13", "Mo -5.45 3.85 -2.13", "Mo -3.63 -1.28 -2.13", "Mo -1.82 1.28 -2.13", "Mo 2.72 0.00 0.00", "Mo -0.91 2.57 0.00", "Mo 0.91 -2.57 0.00", "Mo -5.45 0.00 -4.36", "Mo -3.63 2.57 -4.36", "Mo -2.73 0.00 0.00", "Mo 1.81 -1.28 -2.13", "Mo -6.36 2.57 0.00", "Mo -2.72 3.85 -2.13", "Mo 1.81 2.57 0.00", "Mo -1.82 -2.57 0.00", "Mo -6.36 2.57 -4.36", "Mo -2.72 0.00 -4.36", "Mo -6.36 -1.28 -2.13"]}, "run_times": ["the ground state of a slab in VASP, in PBEsol and then RPBE and then r²SCAN (64 atoms): 3,095 s on 16 vCPUs (AMD EPYC).", "a core hole of a slab in VASP, in PBEsol and then RPBE and then r²SCAN, 2 runs (64 atoms): 1,976 to 4,294 s each on 16 vCPUs (AMD EPYC, Intel Xeon).", "the ground state of a crystal in VASP, in PBEsol and then RPBE and then r²SCAN (64 atoms): 3,874 s on 16 vCPUs (AMD EPYC).", "a core hole of a crystal in VASP, in PBEsol and then RPBE and then r²SCAN (64 atoms): 3,239 s on 16 vCPUs (AMD EPYC)."]}